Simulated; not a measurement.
{"formula": "LaCu3Ni4O12", "space_group": "Im-3", "property": "magnetocrystalline anisotropy and orbital moments", "method": {"name": "r²SCAN with spin–orbit coupling, by second variation with a local stand-in for r²SCAN's exchange–correlation kernel in the spins' response", "program": "dft", "known_error": "On 20 ferromagnetic metals in our tests, given their measured structures and orders, it had the measured easy direction for 15 and the anisotropy constant within a factor of two for 10, but another order can reverse its sign."}, "notes": ["The finest k-mesh has 216 points, with 111 empty bands and a smearing of 0.1 eV.", "By its cubic symmetry the crystal has no anisotropy of second order.", "The remaining notes are on the crystal's structure and ground state.", "r²SCAN+U can choose the wrong magnetic order, or give one to a crystal that really has none."], "caution": "The crystal's structure or ground state is in some doubt; see the notes after the results.", "structure": {"cell": {"a": 7.254}, "sites": [["La", "2a", 0, 0, 0], ["Cu", "6b", 0, 0.5, 0.5], ["Ni", "8c", 0.25, 0.25, 0.25], ["O", "24g", 0, 0.1744, 0.3119]], "relaxed_in": "r²SCAN+U (U = 3 eV on Cu and 2.4 eV on Ni)", "starting_structure": "a calculated one from the Alexandria database"}, "values": {"anisotropy_constant_MJ_per_m3": null}, "ground_state": {"method": "r²SCAN+U", "program": "dft", "energy_above_hull_meV_per_atom": 25, "magnetic_order": "ferromagnetic"}, "notes_on_the_results": {"notes": ["None of the figures below is given as a value, since it is an oxide or a halide that comes out as a metal, which is often false and then spoils the anisotropy.", "Spin–orbit coupling is added to the collinear state by second variation. In r²SCAN the spin moments within atomic spheres are Cu 0.06, Ni 0.95 μB. This calculation leaves out the U, so its moments and gap differ from the ground state's. The net spin moment gives μ₀M = 0.24 T.", "Orbital moments within atomic spheres, in second variation, with the spins along a, and positive where parallel to the atom's spin: Cu 0.003; Ni 0.039 μB.", "The remaining notes are on the crystal's structure and ground state.", "The Ni ions lie on a symmetry axis and, by a rough count from the net moment, may have their d level partly filled, and no run started from a Jahn–Teller distortion that alternates from ion to ion. So r²SCAN+U could have missed a gap that needs such a distortion, or an order of the orbitals or charges.", "The crystal comes out as a metal with its U, which suits insulators: a U favours moments, and an order of charges or orbitals that would open a gap can be missed."]}, "run_times": {"this_property": ["r²SCAN single point with force-theorem magnetic anisotropy (20 atoms, 6×6×6 k-mesh, spin-polarised): 29 s on 16 vCPUs (AMD EPYC)."]}}